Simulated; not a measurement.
{"material": "amorphous SiO₂/largely crystalline HfO₂ with an oxide layer of 75% Sn and 25% Sr", "family": "dipole layers between amorphous silica and largely crystalline hafnia", "design": {"dopant": "Sr", "codopant": "Sn", "share": 75}, "added_cations_1e14_per_cm2": {"Sn": 5.44, "Sr": 1.81}, "method": "Learned potentials made this structure. NEP89 quenched the two films, and PET-MAD relaxed them, and then, with every mass set to 25 u, melted the middle of the stack at 5000 K, held it at 3200 K for 4.5 ps, cooled it to 1400 K in 9 ps and then to 100 K, and relaxed it. r²SCAN at 500 eV (PAW, Γ point, dipole correction) then relaxed it for up to 12 steps, towards 0.12 eV/Å. Atoms tagged 0 stayed where the potentials put them, and those tagged 2 moved as one body. The undoped stacks' and crystalline oxides' values were calculated beforehand in the DFT code, with the same PAW files. A threshold shift is the vacuum step of a blank, which is the same stack with a layer of HfO₂, less this stack's.", "check_against_measurements": "This method missed its check: for six elements, differences between mean shifts were 0.32 V off, where 0.25 was allowed and predicting no change gives 0.44. That supports a large change's direction, and not its size. The other quantities are unchecked. No measured shift was compared for Sn. Measured with Sr alone, in other stacks: the most negative of five caps of unknown dose (Kirsch et al., Applied Physics Letters, 2008), whose shifts were 0.25 to 0.6 V in size (Sivasubramani et al., VLSI Symposium 2007).", "limits": "There is no silicon channel, gate metal or fixed charge, and the layer was put at the interface by hand. The potentials have no explicit long-range electrostatics. PET-MAD's energies favour large dipoles more than r²SCAN's do, so it probably exaggerates differences between layers. The slab's free faces can set its gap. The melt's height is fixed by an assumed volume for each oxide, which the added thickness mostly repeats.", "note": "This is one small glass. Its step scatters from glass to glass by 0.6 to 1.2 V, depending on the layer, so only the mean of many is a prediction. A state's shares are as the DFT code divides it among the atoms, and another division would give other shares.", "zero_of_the_shifts": "The blank only adds HfO₂ to HfO₂, which should shift nothing, yet its vacuum step lies 0.26 ± 0.05 V from that of the stack with no layer, for an unknown cause. So the zero of these shifts is unsure by about that much, and those from the blank were mostly more negative than the measured ones.", "threshold_shift_of_all_cells_V": {"mean": -0.288, "standard_error": 0.073, "cells": 123, "mean_from_the_stack_with_no_layer": -0.022}, "r2SCAN": {"vacuum_step_hafnia_less_silica_eV": -2.357, "slab_gap_eV": 1.806, "highest_filled_state_shares": {"O": 0.94, "Si": 0.04, "Hf": 0.0, "Sr": 0.02, "Sn": 0.0}, "lowest_empty_state_shares": {"O": 0.58, "Si": 0.02, "Hf": 0.04, "Sr": 0.01, "Sn": 0.35}, "threshold_shift_V": 1.068, "largest_force_left_eV_per_angstrom": 0.069, "dopants": {"Sn": {"effective_coordination_number": 4.61, "oxygen_bond_angstrom": 2.001, "share_of_its_oxygens_on_Si": 0.46, "share_of_its_oxygens_on_Hf": 0.46}, "Sr": {"effective_coordination_number": 5.53, "oxygen_bond_angstrom": 2.557, "share_of_its_oxygens_on_Si": 0.57, "share_of_its_oxygens_on_Hf": 0.29}}, "Si_O_Si_bridges": 42, "oxygens_on_one_Si": 13, "O_O_bonds": 0}, "structure_from_the_learned_potentials": {"cell_angstrom": [10.5, 10.5, 29.0], "elements": "O O O Si O Si Si Si Si O O O Si O O Si O O Si O Si O O Si O Si O Si O Si O O O O O Si O O Si O Si O O O O O O Si O O O O O O O Si O Si Si Si Si O Si O O O O O Si O O O O Hf O Hf Hf O O O O O O O O O Hf Hf O O O Hf O Hf O O O O Hf O Hf O O O Hf O Hf Hf O O O O Hf Hf Hf O Hf Hf O Hf O O O Hf Hf Hf O O O Hf O Hf O O O O O O O O Hf O O O Sr Sn O O O O O O O Sn O Sn O O O Sn O Sr O Sn O Sn", "tags": "1010011110010111110000110000100011111101010100100001000111101011010101002212212212222111212111222221221121112122122111121111221212211121211112221111111111111111111111", "positions_angstrom": [[2.744, 4.786, 10.411], [8.64, 5.703, 7.513], [2.069, 9.784, 9.141], [5.654, 4.928, 6.703], [6.681, 10.021, 8.813], [5.925, 0.97, 9.116], [2.569, 5.651, 14.481], [3.217, 3.981, 11.754], [1.536, 4.727, 9.263], [6.353, 4.644, 8.15], [8.553, 8.902, 7.395], [10.217, 2.965, 12.297], [1.719, 0.686, 8.494], [7.473, 3.602, 12.298], [4.791, 3.545, 11.669], [9.421, 10.403, 11.231], [4.52, 0.61, 9.842], [0.268, 0.709, 11.563], [2.967, 1.622, 5.925], [2.766, 3.223, 5.614], [8.082, 9.222, 8.892], [2.188, 3.916, 7.983], [8.035, 7.903, 9.861], [0.843, 2.274, 11.13], [8.873, 7.211, 5.366], [7.969, 4.474, 8.36], [9.904, 9.843, 5.354], [2.728, 4.519, 6.568], [8.63, 6.224, 14.381], [0.227, 0.651, 5.895], [0.451, 7.987, 6.735], [4.494, 1.259, 5.432], [5.985, 1.536, 12.868], [9.123, 10.251, 9.648], [8.116, 4.547, 9.897], [2.626, 8.28, 9.422], [1.395, 1.754, 9.657], [7.275, 7.513, 12.389], [8.563, 2.838, 5.972], [3.178, 10.254, 11.979], [8.208, 5.837, 5.942], [6.556, 2.035, 10.227], [2.876, 1.287, 7.519], [8.156, 0.556, 12.0], [8.455, 3.114, 7.586], [5.592, 3.574, 5.838], [2.968, 4.87, 13.106], [9.53, 8.482, 6.181], [0.432, 0.506, 7.511], [6.58, 5.996, 5.895], [1.726, 0.815, 5.233], [1.753, 7.596, 10.539], [4.114, 5.325, 6.829], [0.811, 6.047, 8.522], [7.326, 1.817, 5.557], [8.529, 7.575, 11.386], [3.059, 7.233, 14.158], [4.391, 9.891, 10.912], [4.07, 8.223, 15.009], [1.43, 6.865, 7.27], [6.767, 0.069, 12.708], [1.761, 5.754, 6.119], [6.222, 2.741, 11.692], [0.401, 3.896, 10.163], [8.563, 4.352, 5.286], [3.422, 5.177, 15.794], [5.712, 1.647, 7.67], [4.124, 8.539, 10.083], [5.797, 2.002, 6.1], [9.517, 8.865, 11.831], [2.737, 7.598, 7.9], [9.898, 2.016, 5.591], [8.246, 3.005, 21.954], [9.72, 10.004, 23.338], [6.966, 1.575, 16.012], [9.721, 3.004, 23.338], [1.882, 8.254, 22.235], [6.892, 8.076, 19.973], [0.516, 4.752, 23.706], [2.995, 6.504, 21.951], [5.807, 9.748, 11.7], [5.716, 6.506, 21.757], [8.574, 1.255, 23.767], [3.323, 4.754, 23.765], [8.244, 6.507, 21.955], [1.524, 1.166, 20.164], [5.698, 2.941, 19.576], [9.888, 6.412, 15.855], [0.515, 8.255, 23.709], [6.736, 6.195, 17.885], [5.715, 10.004, 21.757], [5.618, 10.197, 19.644], [4.602, 1.301, 19.144], [0.255, 6.528, 19.646], [0.469, 3.003, 21.75], [5.764, 1.254, 23.714], [2.998, 3.004, 21.95], [8.575, 8.256, 23.767], [4.469, 3.003, 23.341], [6.899, 1.256, 20.201], [7.133, 1.255, 22.242], [3.322, 1.255, 23.764], [1.652, 6.45, 18.128], [3.459, 8.511, 16.444], [7.134, 4.755, 22.241], [2.288, 2.616, 11.93], [5.547, 6.432, 19.664], [8.162, 8.273, 18.275], [0.466, 10.003, 21.752], [6.921, 4.856, 20.07], [0.467, 6.505, 21.752], [8.576, 4.757, 23.766], [2.818, 8.167, 18.28], [7.131, 8.256, 22.244], [1.885, 4.752, 22.235], [1.512, 9.794, 17.882], [2.897, 4.726, 18.418], [0.284, 10.058, 19.556], [1.702, 4.812, 20.126], [4.466, 10.004, 23.342], [1.63, 8.27, 20.049], [9.423, 6.602, 18.008], [4.378, 4.639, 19.849], [8.268, 4.739, 18.264], [1.883, 1.255, 22.235], [9.72, 6.505, 23.338], [9.617, 8.301, 19.826], [5.764, 4.754, 23.711], [9.459, 9.79, 17.835], [4.467, 6.503, 23.341], [5.719, 3.003, 21.757], [8.229, 1.071, 17.597], [0.236, 8.24, 15.522], [7.354, 2.922, 18.26], [3.322, 8.254, 23.763], [4.212, 6.432, 18.011], [0.515, 1.255, 23.706], [6.923, 10.018, 18.097], [1.514, 10.49, 14.483], [9.746, 4.593, 19.581], [0.554, 2.888, 19.608], [2.994, 10.004, 21.951], [8.244, 10.005, 21.954], [5.763, 8.254, 23.716], [8.605, 3.047, 14.592], [0.399, 10.086, 16.143], [0.998, 5.648, 14.81], [9.625, 1.135, 16.077], [3.769, 2.088, 14.915], [9.704, 1.457, 19.073], [9.163, 4.505, 16.52], [6.245, 4.304, 15.345], [8.104, 7.944, 16.244], [9.209, 4.402, 11.431], [7.178, 9.783, 14.05], [3.238, 0.602, 13.777], [5.498, 7.32, 15.161], [4.384, 8.523, 19.462], [9.544, 6.325, 11.598], [7.412, 7.826, 14.363], [4.765, 3.682, 17.585], [1.284, 8.313, 12.652], [4.428, 9.587, 14.281], [5.31, 5.676, 16.431], [1.711, 3.217, 18.059], [5.336, 2.622, 15.949]]}, "structure_after_r2SCAN": {"cell_angstrom": [10.5, 10.5, 29.0], "elements": "O O O Si O Si Si Si Si O O O Si O O Si O O Si O Si O O Si O Si O Si O Si O O O O O Si O O Si O Si O O O O O O Si O O O O O O O Si O Si Si Si Si O Si O O O O O Si O O O O Hf O Hf Hf O O O O O O O O O Hf Hf O O O Hf O Hf O O O O Hf O Hf O O O Hf O Hf Hf O O O O Hf Hf Hf O Hf Hf O Hf O O O Hf Hf Hf O O O Hf O Hf O O O O O O O O Hf O O O Sr Sn O O O O O O O Sn O Sn O O O Sn O Sr O Sn O Sn", "tags": "1010011110010111110000110000100011111101010100100001000111101011010101002212212212222111212111222221221121112122122111121111221212211121211112221111111111111111111111", "positions_angstrom": [[2.816, 4.722, 10.347], [8.64, 5.703, 7.513], [2.078, 9.784, 9.152], [5.654, 4.928, 6.703], [6.681, 10.021, 8.813], [5.962, 0.97, 9.092], [2.712, 5.474, 14.328], [3.33, 3.868, 11.629], [1.556, 4.734, 9.251], [6.353, 4.644, 8.15], [8.553, 8.902, 7.395], [10.283, 2.944, 12.265], [1.719, 0.686, 8.494], [7.568, 3.507, 12.246], [4.887, 3.404, 11.544], [9.479, 10.373, 11.23], [4.561, 0.639, 9.834], [0.324, 0.679, 11.557], [2.967, 1.622, 5.925], [2.766, 3.223, 5.614], [8.082, 9.222, 8.892], [2.188, 3.916, 7.983], [8.091, 7.858, 9.767], [0.889, 2.248, 11.114], [8.873, 7.211, 5.366], [7.969, 4.474, 8.36], [9.904, 9.843, 5.354], [2.728, 4.519, 6.568], [8.76, 5.974, 14.034], [0.227, 0.651, 5.895], [0.451, 7.987, 6.735], [4.494, 1.259, 5.432], [6.076, 1.451, 12.864], [9.113, 10.247, 9.668], [8.134, 4.567, 9.902], [2.678, 8.283, 9.391], [1.373, 1.761, 9.629], [7.324, 7.333, 12.186], [8.563, 2.838, 5.972], [3.234, 10.124, 11.834], [8.208, 5.837, 5.942], [6.688, 1.952, 10.204], [2.876, 1.287, 7.519], [8.263, 0.539, 12.078], [8.455, 3.114, 7.586], [5.592, 3.574, 5.838], [3.194, 4.752, 12.98], [9.53, 8.482, 6.181], [0.432, 0.506, 7.511], [6.58, 5.996, 5.895], [1.726, 0.815, 5.233], [1.871, 7.54, 10.514], [4.114, 5.325, 6.829], [0.811, 6.047, 8.522], [7.326, 1.817, 5.557], [8.622, 7.514, 11.254], [3.155, 7.071, 14.081], [4.485, 9.842, 10.803], [4.26, 8.047, 14.804], [1.43, 6.865, 7.27], [6.844, -0.033, 12.668], [1.761, 5.754, 6.119], [6.326, 2.653, 11.646], [0.441, 3.912, 10.176], [8.563, 4.352, 5.286], [3.536, 4.94, 15.638], [5.712, 1.647, 7.67], [4.218, 8.525, 9.938], [5.797, 2.002, 6.1], [9.54, 8.818, 11.792], [2.737, 7.598, 7.9], [9.898, 2.016, 5.591], [8.498, 2.657, 21.594], [9.972, 9.656, 22.978], [7.11, 1.262, 15.745], [9.974, 2.656, 22.978], [2.135, 7.906, 21.875], [7.129, 7.723, 19.653], [0.768, 4.404, 23.346], [3.248, 6.156, 21.591], [5.915, 9.713, 11.585], [5.969, 6.158, 21.397], [8.827, 0.908, 23.407], [3.576, 4.406, 23.405], [8.496, 6.16, 21.595], [1.771, 0.828, 19.803], [5.907, 2.618, 19.223], [9.984, 6.105, 15.537], [0.767, 7.907, 23.349], [6.928, 5.841, 17.548], [5.968, 9.657, 21.397], [5.808, 9.87, 19.302], [4.812, 0.983, 18.815], [0.488, 6.182, 19.296], [0.721, 2.656, 21.39], [6.016, 0.906, 23.354], [3.25, 2.657, 21.59], [8.827, 7.909, 23.407], [4.722, 2.655, 22.981], [7.147, 0.899, 19.816], [7.385, 0.908, 21.882], [3.574, 0.907, 23.404], [1.867, 6.135, 17.777], [3.795, 8.397, 16.277], [7.387, 4.408, 21.881], [2.359, 2.544, 11.873], [5.758, 6.096, 19.334], [8.37, 7.944, 17.992], [0.719, 9.655, 21.392], [7.16, 4.526, 19.728], [0.719, 6.157, 21.392], [8.828, 4.409, 23.406], [3.044, 7.835, 18.002], [7.383, 7.908, 21.884], [2.137, 4.405, 21.875], [1.677, 9.43, 17.575], [3.114, 4.393, 18.018], [0.49, 9.744, 19.24], [1.95, 4.467, 19.757], [4.719, 9.656, 22.982], [1.861, 7.924, 19.729], [9.616, 6.272, 17.695], [4.606, 4.313, 19.491], [8.477, 4.414, 17.939], [2.136, 0.907, 21.874], [9.972, 6.157, 22.978], [9.854, 7.956, 19.505], [6.016, 4.406, 23.351], [9.626, 9.478, 17.554], [4.72, 6.155, 22.981], [5.971, 2.656, 21.396], [8.361, 0.743, 17.335], [0.349, 7.957, 15.2], [7.57, 2.611, 17.94], [3.574, 7.906, 23.403], [4.426, 6.151, 17.71], [0.767, 0.908, 23.346], [7.093, 9.65, 17.76], [1.62, 10.233, 14.285], [9.992, 4.247, 19.213], [0.8, 2.549, 19.246], [3.247, 9.657, 21.591], [8.496, 9.658, 21.594], [6.015, 7.906, 23.356], [8.83, 2.606, 14.303], [0.519, 9.769, 15.893], [1.133, 5.406, 14.562], [9.756, 0.817, 15.832], [3.812, 1.878, 14.768], [9.929, 1.132, 18.762], [9.298, 4.203, 16.16], [6.344, 4.039, 14.955], [8.273, 7.6, 15.969], [9.27, 4.406, 11.409], [7.26, 9.56, 13.931], [3.314, 0.416, 13.61], [5.64, 7.067, 14.888], [4.607, 8.179, 19.204], [9.704, 6.321, 11.447], [7.528, 7.593, 14.128], [4.989, 3.366, 17.246], [1.288, 8.099, 12.618], [4.554, 9.406, 14.039], [5.496, 5.382, 16.115], [1.918, 2.896, 17.666], [5.517, 2.337, 15.575]]}, "run_times": ["melt and quench of 2 cells with the learned potential PET-MAD, 64 runs (166 atoms): 2,169 to 5,450 s each on 4 vCPUs (AMD EPYC, Intel Xeon).", "r²SCAN relaxation, 127 runs (166 atoms): 110 to 1,096 s each on 16 vCPUs (AMD EPYC, Intel Xeon).", "HSE06 single point, 4 runs (166 atoms): 696 to 1,161 s each on 16 vCPUs (Intel Xeon)."]}